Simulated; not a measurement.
{"formula": "SnSe", "space_group": "Pnma", "property": "a calculation that gave no result", "of": {"calculation": "a search for hops corrected by DFT", "settings": {"ion": "Se", "by": "interstitial", "charge": 0, "directions": 1}}, "method": {"name": "a search for hops corrected by DFT, for the crystal as relaxed in r²SCAN+rVV10", "program": "UPET 0.3.1, and the DFT code"}, "caution": "Some of these results are doubtful; see the notes after them.", "structure": {"cell": {"a": 11.528, "b": 4.121, "c": 4.577}, "sites": [["Sn", "4c", 0.1179, 0.25, 0.1162], ["Se", "4c", 0.3536, 0.25, 0.0145]], "relaxed_in": "r²SCAN+rVV10", "starting_structure": "a calculated one from the Materials Project"}, "ground_state": {"method": "r²SCAN+rVV10", "program": "dft", "energy_above_hull_meV_per_atom": 0, "magnetic_order": "none"}, "notes_on_the_results": {"notes": ["No barrier is given for interstitial Se in a neutral cell, since one candidate hop's saddle wasn't reached or wasn't sought, and the learned potential's rough energy halfway along it leaves open that this hop gives a lower path. The search ran in the learned potential PET-MAD, in a supercell of 64 atoms that repeats every 12.3 Å, with the crystal's lattice held. The supercell is neutral, but its interstitial may pass charge to the crystal's bands, and a real one may be charged. As the potential relaxes it, without DFT, the interstitial can rest in several forms. Form A is a pair of Se atoms 2.32 Å apart that share one Se site. Form B, which is 0.03 eV higher, is a pair of Se atoms 2.34 Å apart that share one Se site. Form C, which is 0.03 eV higher, is a pair of Se atoms 2.35 Å apart that share one Se site. Form D, which is 0.21 eV higher, is at (0.01, 0.25, 0.84), with 3 Sn at 2.47 to 2.83 Å and 3 Se at 2.89 to 3.23 Å. In r²SCAN+rVV10, with the potential's correction for the cell's size, form C is the lowest, and form A is 0.14 eV higher and form B is 0.17 eV higher. Energies are counted from the interstitial's lowest form, and the potential's values, with the same correction for the cell's size, are in brackets. Those, and the lengths of the hops, come from structures that the potential relaxed and DFT didn't. The interstitial's hops calculated in r²SCAN+rVV10 are one from form B to form B, of 1.41 Å along b, with its saddle at 0.12 eV (0.08); one from form C to form B, in which 3 atoms move together, by 1.64, 1.19 and 1.03 Å, at 0.20 eV (0.13). The potential's own energies, on structures that it relaxed and DFT didn't, give 0.13 eV. Taken as they stand, DFT's give a path along b at 0.20 eV, which includes −0.07 eV for the cell's size, from structures that the potential relaxed and DFT didn't. That figure fails a check, so it may be far off, and doesn't count as a value. For such a defect a potential can be much farther from DFT than for a simple ion in a salt. In the supercell the potential has 0.18 eV for the saddle that limits its own easiest path, and on the same structures, with no atom moved, a second potential, PET-OMat, has 0.16 eV.", "In hindsight, the atoms don't move in step in the hop whose moves are 1.64, 1.19 and 1.03 Å, though they're said to move together. At the top of its path, at least one of them has under a third of the fastest one's pace, for the length of its move.", "The remaining notes are on the crystal's structure and ground state.", "At its size, the gap in r²SCAN+rVV10 is typically 20 to 40% too narrow, by our tests, and can be under half the real one."]}, "run_times": {"this_calculation": ["The learned potential PET-MAD, relaxations and nudged elastic bands for an interstitial's hops (65 atoms, at least 10 paths, minima and saddles relaxed again with 321 atoms): 5.6 min on 16 vCPUs (Intel Xeon).", "The learned potential PET-MAD, finite-difference Hessian to precondition DFT's steps, 5 runs (65 atoms): 41 to 43 s each on 4 vCPUs (AMD EPYC), summing to 3.5 min.", "r²SCAN+rVV10 single point, 10 runs (65 atoms, 1 k-point, spin-polarised): 20 to 31 s each on 16 vCPUs, summing to 4.2 min.", "Together these used 2.8 vCPU-hours."]}}